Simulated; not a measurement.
{"formula": "ZnGeN2", "space_group": "Pna2_1", "property": "relaxed structure and ground state", "method": {"name": "r²SCAN", "program": "VASP 6.6.1", "in_general": "The crystal is relaxed with density functional theory in VASP, a plane-wave PAW code, using r²SCAN, a meta-GGA functional, with spin. DFT starts from a learned potential's guess (PET-MAD or PET-OMat) where that lies near the starting structure, and from the starting structure too where the guess goes far. A few collinear magnetic orders are tried wherever a moment survives, and the relaxation keeps the starting symmetry unless such an order lowers it. All this is at 0 K, for perfectly ordered crystals, without zero-point energy, spin–orbit coupling, a Hubbard U or long-range dispersion forces. VASP gives the energies, forces and stresses, and our own optimiser moves the atoms and the cell, with the stress corrected for the finite cutoff."}, "structure": {"cell": {"a": 5.455, "b": 6.434, "c": 5.195}, "sites": [["Zn", "4a", 0.0835, 0.1246, 0], ["Ge", "4a", 0.0766, 0.6255, 0.0009], ["N", "4a", 0.0665, 0.6103, 0.3599], ["N", "4a", 0.0978, 0.1401, 0.3927]], "relaxed_in": "r²SCAN", "starting_structure": "a measured one from the Crystallography Open Database", "before_relaxation": {"space_group": "Pna2_1", "cell": {"a": 5.454, "b": 6.441, "c": 5.194}, "sites": [["Zn", "4a", 0.083, 0.12, 0], ["Ge", "4a", 0.083, 0.625, 0], ["N", "4a", 0.07, 0.615, 0.365], ["N", "4a", 0.095, 0.14, 0.385]]}}, "values": {"volume_Å3_per_atom": 11.4, "density_g_per_cm3": 6.05, "formation_energy_eV_per_atom": -0.321, "cohesive_energy_eV_per_atom": 4.04, "band_gap_eV": 2.24, "least_direct_gap_eV": 2.24, "magnetic_order": "none"}, "measured": ["Measured at an unlisted temperature: a = 5.454 Å, b = 6.441 Å and c = 5.194 Å (Wintenberger et al., Materials Research Bulletin 8, 1049, 1973; COD 1528213). The relaxed volume is 0.1% smaller. In the measured cell, the relaxed fractional coordinates put every atom within 0.05 Å of its measured place."], "notes_on_the_results": {"notes": ["Relaxed ZnGeN₂: space group Pna2_1, 16 atoms in the primitive cell, 11.40 Å³ per atom, 6.05 g/cm³", "Neighbours: Zn has 4 N (1 at 2.03, 1 at 2.04 and 2 at 2.05 Å) [ZnN₄ tetrahedron, angles 107 to 114°]. Ge has 4 N (1 at 1.86 and 3 at 1.87 Å) [GeN₄ tetrahedron]. N1 has 2 Ge at 1.86 and 1.87 Å and 2 Zn at 2.03 and 2.05 Å. N2 has 2 Ge at 1.87 Å and 2 Zn at 2.04 and 2.05 Å. The shortest Zn–Ge distance is 3.13 Å, Ge–Ge 3.16 Å and Zn–Zn 3.17 Å.", "Formation energy: −0.321 eV per atom, from hcp Zn (space group P6_3/mmc), Ge (space group Fd-3m) and N₂ molecules.", "Magnetism: no moments survive from a start with parallel spins.", "Band gap (r²SCAN): 2.24 eV, direct, at Γ."]}, "run_times": {"this_calculation": ["VASP, r²SCAN single point, 2 runs (16 atoms): 3.9 min (36 k-points, spin-polarised, light settings) and 7.9 min (120 k-points) on 4 vCPUs.", "The learned potential PET-OMat, finite-difference Hessian to precondition DFT's relaxation (16 atoms): 10 s on 4 vCPUs (Intel Xeon).", "VASP, r²SCAN relaxation (16 atoms, 36 k-points, 2 steps): 1.9 min on 16 vCPUs (AMD EPYC).", "VASP, r²SCAN single point with band energies (16 atoms, 54 k-points, bands at 97 k-points): 5.2 min on 16 vCPUs (AMD EPYC).", "Together these used 2.7 vCPU-hours."]}}